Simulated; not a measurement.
{"formula": "CrMnRhGe", "space_group": "F-43m", "property": "magnetic ground state among collinear orders", "method": {"name": "r²SCAN", "program": "dft", "known_error": "On metals of V to Ni other than oxides and halides in our tests, it told rightly whether a magnet has a net moment or is an antiferromagnet in 82 of 96, made strong magnets' net moments 14% too large on average, and gave moments to 13 of 22 that have no magnetic order. Its competing phases and elements may have used any of our builds. Put on one zero, their energies agreed within 0.13 meV per atom in nine of ten, but about one magnetic run in fifty ended in another state."}, "notes": ["The moments are spins alone, and a site's is that within a sphere whose radius is about 0.4 of its atom's shortest bond.", "Moments that are too large can reverse the polarisation's sign, as they do in iron.", "r²SCAN puts the magnetic metals Cr, Fe and Co too low in energy beside many of their compounds, so one that has been made can seem unstable, most of all where that element is among its competing phases.", "In our tests r²SCAN made most magnetic metals' net moments too large, a few by over half. A weak moment can be several times too large, and even a large one may not be real."], "caution": "Some of these results are doubtful; see the notes after them.", "structure": {"cell": {"a": 6.029}, "sites": [["Cr", "4a", 0, 0, 0], ["Mn", "4c", 0.25, 0.25, 0.25], ["Rh", "4b", 0.5, 0.5, 0.5], ["Ge", "4d", 0.75, 0.75, 0.75]], "relaxed_in": "r²SCAN", "starting_structure": "a calculated one from the Alexandria database"}, "values": {"magnetic_order": "ferrimagnetic", "kind_of_order_is_decided_in_this_method": true, "net_moment_μB_per_formula_unit": 1.56, "magnetisation_T": 0.33, "site_moments_μB": {"Cr": -2.72, "Mn": 3.8, "Rh": 0.4, "Ge": 0.11}, "spin_polarisation_at_fermi_level_percent": -48, "list_of_orders": [{"order": "the ground state's order (spins opposed in all of the Cr–Mn pairs at 2.65 Å, none of the Cr–Cr pairs at 4.33 Å and none of the Mn–Mn pairs at 4.33 Å)", "energy_meV_per_magnetic_atom": -238}, {"order": "spins opposed in 3/4 of the Cr–Mn pairs at 2.65 Å, half of the Cr–Cr pairs at 4.33 Å and half of the Mn–Mn pairs at 4.33 Å", "energy_meV_per_magnetic_atom": -138}, {"order": "spins opposed in half of the Cr–Mn pairs at 2.65 Å, none of the Cr–Cr pairs at 4.33 Å and 2/3 of the Mn–Mn pairs at 4.33 Å", "energy_meV_per_magnetic_atom": -72}, {"order": "parallel spins (3.5 μB on Cr)", "energy_meV_per_magnetic_atom": 0}]}, "ground_state": {"method": "r²SCAN", "program": "dft", "energy_above_hull_meV_per_atom": 50}, "notes_on_the_results": {"notes": ["By their coarse meshes of k-points, the list's energies can be several meV off.", "The polarisation is averaged over about 0.1 eV, and is negative since it favours the minority spin.", "Spins are opposed in all of the Cr–Mn pairs at 2.61 Å.", "This is the lowest state found from eight collinear starts. The list's distances and energies, per Cr or Mn atom, are from rougher runs with fewer k-points, on the structure relaxed from parallel spins. With the two compared states relaxed and with the full k-points, this state lies 259 meV per Cr or Mn atom below parallel spins. The list leaves out further states, from +21 up."]}}